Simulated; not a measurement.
{"property": "adsorption energy", "adsorbate": "SiH3(NSi2H6)", "adsorbate_name": "trisilylamine", "adsorbate_formula": "H9NSi3", "surface": "bare θ-TaN(0001), ending in Ta", "series": ["Adsorption of the monoaminosilanes on bare θ-TaN(0001), ending in Ta, changing the amino group"], "definition": "The energy of the slab with one adsorbate, less those of the relaxed clean slab and the free adsorbate, so that a negative one means binding. It has no zero-point, thermal or spin–orbit term.", "method": "Plane-wave PAW DFT, with a dipole correction and Gaussian smearing of 0.2 eV, extrapolated to none. r²SCAN+rVV10 relaxed the slabs at a cutoff of 570 eV with a shifted 2×2 mesh, and their energies are single points with a shifted 3×3 mesh. rev-vdW-DF2 and vdW-DF2 each relaxed the lowest structure and its references again, with no search of its own (so a looser form may be lower in it) and with the slab scaled to its own lattice, at 510 eV (570 for vdW-DF2). The free adsorbate is in a box, at Γ with 0.01 eV of smearing, relaxed from a conformer that the learned potential OrbMol chose. The DFT code's cutoffs are the middle of a smooth edge, and its single points have its search for lower electronic states. The slab's runs have no spin.", "slab": "The slab was cut from the bulk crystal, with 7 atomic layers, and Ta outermost on both sides. The lowest 3 are held at the bulk's places. Its cell has 48 Ta and 36 N, and one adsorbate on one side, which is 1.12 per nm².", "search": "The learned potential PET-MAD with D3 and another learned potential proposed poses from 240 starts and 48 further moves. DFT took a few steps in 5 trials, and went on to relax 4. The search was for the whole molecule, and didn't look for its reactions, whose products may lie much lower. Starts were put in contact, so a barrier may lie between the gas and a structure here.", "known_errors": "Against 5 measured energies of small molecules on RuO₂, IrO₂ and TiN, r²SCAN+rVV10 failed our check. It missed them by 0.47 eV on average (41% of their mean), mostly binding too strongly. The other methods' errors in the energies were 31% in rev-vdW-DF2, 17% in vdW-DF2 and 36% in RPBE. None of those adsorbates had Si. Against the RPA on its own structures, on Cu, Ru, Mo and TiN, r²SCAN+rVV10 bound molecules more strongly by 0.42 eV on average (44%, in 38 cases), and atoms and radicals by 0.45 eV (12%, in 17). rev-vdW-DF2 did so by 21% and 13%. In 70 random cases, two searches that were at least as thorough as this one differed by over 0.05 eV in five (by up to 1.2 eV, or about 50%), and in a sixth only one of them found a minimum with the molecule whole. So a lower structure is missed in a few per cent or more. In 25 cases, 1.3 to 2 times the area moved the energy by 0.02 eV on average (1%), and 0.19 at most. On ten metallic faces two more held layers moved CO's and O's energies by 0.06 eV on average (2%), and by 0.13 at most.", "notes": ["θ-TaN has the structure of WC, and isn't the usual hexagonal phase, ε. Barrier films are mostly cubic or amorphous.", "The energies here count from a higher, metastable form."], "adsorption_energy_eV": {"r²SCAN+rVV10": -7.96, "rev-vdW-DF2": -7.16, "vdW-DF2": -4.35}, "agreement": "The 3 functionals agree on the sign. They span 3.61 eV, or 45% of r²SCAN+rVV10's value.", "lower_product_from_another_start": {"about": "So in r²SCAN+rVV10 the whole adsorbate is at best metastable. The barrier to this wasn't calculated and may be high, and other products may lie lower.", "binding": "It is split into H7NSi3 (bonded to the surface's Ta) and 2 × H (bonded to the surface's Ta). Within the adsorbate 2 Si–H bonds opened.", "energy_from_the_same_zero_eV": {"r²SCAN+rVV10": -9.82, "rev-vdW-DF2": -8.86, "vdW-DF2": -5.97}}, "log10_of_the_desorption_rate_per_s": {"about": "Only an estimate, which takes the binding energy for the barrier. Its prefactor of 1e16 per second is assumed, and could be off by two or three powers of ten. Each 0.1 eV of error in the energy is about another, and r²SCAN+rVV10 mostly binds too strongly, so the true rate is probably higher, and may lie outside the range. A reaction may come first.", "150 °C": {"r²SCAN+rVV10": -79, "range_over_the_functionals": [-79, -36]}, "300 °C": {"r²SCAN+rVV10": -54, "range_over_the_functionals": [-54, -22]}}, "in_r²SCAN+rVV10": {"geometry": {"about": "A bond here is a distance within 0.4 Å of the sum of two covalent radii, or 0.3 Å with H.", "binding": "Its N is bonded to 1 Ta of the surface; 3 of its Si are each bonded to 2 Ta of the surface; 6 of its H are each bonded to 1 Ta of the surface.", "bonds_to_the_surface": {"adsorbate N (which had bonds to 3 Si) to surface Ta (which had 3 N among its neighbours)": {"ang": [2.22], "bond_index_ICOBI": [0.51]}, "adsorbate Si (which had bonds to 3 H and 1 N) to surface Ta (which had 3 N among its neighbours)": {"ang": [2.62, 2.62, 2.63, 2.63, 2.63, 2.63], "bond_index_ICOBI": [0.42, 0.42, 0.42, 0.42, 0.42, 0.42]}, "adsorbate H (which had bonds to 1 Si) to surface Ta (which had 3 N among its neighbours)": {"ang": [1.88, 1.88, 1.88, 1.88, 1.88, 1.88], "bond_index_ICOBI": [0.34, 0.34, 0.34, 0.34, 0.34, 0.34]}}, "height_of_its_lowest_Si_over_the_outermost_Ta_ang": 2.07, "its_most_changed_bonds_free_and_adsorbed_ang": {"Si–H": [[1.484, 1.699], [1.485, 1.7], [1.484, 1.697], [1.484, 1.697]], "Si–N": [[1.733, 1.837], [1.733, 1.837], [1.733, 1.835]]}, "angles_free_and_adsorbed_deg": {"at its bonded N": [[120.0, 120.0, 120.0], [119.4, 119.6, 119.7]]}, "largest_move_in_the_slab_but_for_H_ang": {"Ta": 0.05}, "shortest_distance_to_its_periodic_images_ang": 5.44}, "parts_of_the_energy_eV": {"straining_the_slab": 0.12, "straining_the_adsorbate": 4.66, "between_its_periodic_images_without_the_slab": 0.0, "joining_the_two_in_those_shapes": -12.74}, "rVV10's_term_within_the_whole_eV": -0.79, "bader_charges_e": {"net_on_the_adsorbate's_atoms": -2.4, "at_its_closest_bonds_before_and_after": {"adsorbate N (which had bonds to 3 Si)": [-2.41, -2.29], "adsorbate Si (which had bonds to 3 H and 1 N)": [2.91, 1.88], "adsorbate H (which had bonds to 1 Si)": [-0.7, -0.62], "surface Ta (which had 3 N among its neighbours)": [0.79, 1.37]}}, "dipole_of_the_free_adsorbate_debye": 0.01, "work_function_clean_and_covered_eV": [5.23, 4.9], "d_band_centre_of_the_clean_site_from_the_fermi_level_eV": {"Ta": 1.42}, "other_relaxed_structures": [{"binding": "Its N is bonded to 1 Ta of the surface; 3 of its Si are each bonded to 2 Ta of the surface; 6 of its H are each bonded to 1 Ta of the surface.", "closest_bonds": ["adsorbate N (which had bonds to 3 Si) to surface Ta (which had 3 N among its neighbours), 2.20 Å", "adsorbate Si (which had bonds to 3 H and 1 N) to surface Ta (which had 3 N among its neighbours), 2.63 Å"], "energy_from_the_same_zero_eV": -7.9}], "structure": {"about": "In Å, from the slab's nearest atom, with z along the outward normal.", "cell_ang": [[10.15, 0.0, 0.0], [-5.075, 8.79, 0.0], [0.0, 0.0, 30.0]], "adsorbate": ["Si 1.63 -3.08 2.07", "H 2.86 -4.23 1.85", "H 0.03 -2.59 1.85", "H 1.38 -3.53 3.46", "Si 1.64 0.09 2.06", "N 2.55 -1.50 2.18", "Si 4.38 -1.50 2.06", "H 0.03 -0.41 1.83", "H 1.37 0.53 3.45", "H 2.86 1.24 1.84", "H 4.75 -3.14 1.83", "H 4.77 0.14 1.84", "H 4.89 -1.51 3.45"], "nearest_atoms_of_the_slab": ["Ta 0.00 0.00 0.00", "Ta 5.12 -2.96 0.00", "Ta 0.00 -2.99 0.01", "Ta 2.53 -4.45 0.01", "Ta 5.12 -0.04 0.00", "Ta 2.53 1.46 0.00", "Ta 2.55 -1.50 -0.04", "Ta -2.50 -1.50 -0.02", "Ta 5.08 -5.88 -0.02", "Ta 5.08 2.88 -0.03", "N 0.86 -1.50 -1.49", "N 3.39 -2.96 -1.49", "N 3.39 -0.04 -1.49", "Ta 2.55 4.36 -0.04", "Ta 7.62 1.43 -0.04", "N -1.69 -0.04 -1.49", "N 5.94 -4.44 -1.49", "N 5.94 1.44 -1.49", "N 3.40 2.90 -1.49", "N -1.68 -2.96 -1.49", "N 3.40 -5.90 -1.49", "N 0.85 1.44 -1.48", "N 5.95 -1.50 -1.48", "N 0.85 -4.44 -1.48"]}}, "as_the_other_functionals_relaxed_it": {"rev-vdW-DF2": {"lattice_longer_by_percent": 0.3, "bond_from_its_N_to_Ta_ang": 2.22}, "vdW-DF2": {"lattice_longer_by_percent": 2.7, "bond_from_its_N_to_Ta_ang": 2.27}}, "orbital_levels_from_the_vacuum_eV": {"about": "An empty level within 1.2 eV of the vacuum is left out.", "r²SCAN+rVV10": {"free_adsorbate": {"highest_filled": -6.68}}}, "runs_below": "They are those on the slab with its adsorbate, and any that ran out of memory. The references' had like inputs, and are left out with their warnings. The first steps were stopped after six on purpose, which the DFT code can call a failure.", "run_times": ["relaxations with a learned potential, and not DFT (97 atoms): 34 s on one shared H100.", "search for poses with the learned potential PET-MAD-S 1.6.0 and D3 (97 atoms): 991 s on 16 vCPUs (AMD EPYC).", "r²SCAN+rVV10 first steps from several poses in the DFT code, 2 runs (97 atoms): 819 to 1,736 s each on 8 vCPUs (Intel Xeon).", "r²SCAN+rVV10 relaxation (97 atoms): 512 s on 8 vCPUs (Intel Xeon).", "run in the DFT code that needed more memory, 2 runs: 762 to 2,625 s each on 8 vCPUs (AMD EPYC, Intel Xeon).", "r²SCAN+rVV10 single point (97 atoms): 701 s on 16 vCPUs (AMD EPYC).", "r²SCAN+rVV10 single point, 2 runs (97 atoms): 776 to 1,846 s each on 8 vCPUs (AMD EPYC, Intel Xeon).", "rev-vdW-DF2 relaxation, 2 runs (97 atoms): 151 to 228 s each on 8 vCPUs (AMD EPYC).", "rev-vdW-DF2 single point, 2 runs (97 atoms): 107 to 183 s each on 8 vCPUs (AMD EPYC, Intel Xeon).", "vdW-DF2 relaxation, 2 runs (97 atoms): 194 to 360 s each on 8 vCPUs (AMD EPYC, Intel Xeon).", "vdW-DF2 single point, 2 runs (97 atoms): 269 to 558 s each on 8 vCPUs (AMD EPYC, Intel Xeon)."]}